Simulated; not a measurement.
{"title": "On fluorinated α-Al₂O₃(0001), with 10.2 F per nm², one Al atom takes 2 I in exchange for the surface's halide", "sort": "ligand exchange", "process": "A model of a step in thermal atomic layer etching. Materials and reagents are varied systematically, so this pair needn't be a known or workable etch.", "surface": "fluorinated α-Al₂O₃(0001), with 10.2 F per nm². The reacting atom is one of the top Al atoms, chosen for its bonds to F. As prepared it has 2 O and 2 F as neighbours, of which 1 F is terminal. But the starting surface here is a rebuilt form that a search found, 0.97 eV below the prepared one in r²SCAN+rVV10, in which the Al atom has moved 5.5 Å and has 3 F and 3 O as neighbours.", "notation": "Each energy is that of its equation's right side less the left, so it's negative where energy is released. What isn't in square brackets is a gas.", "series": [{"series": "On fluorides and fluorinated surfaces, a metal atom takes 2 I in exchange for the surface's halide", "what_changes": "the surface", "here": "fluorinated α-Al₂O₃(0001), with 10.2 F per nm²"}, {"series": "On surfaces of Al₂O₃ that end in a halide, a metal atom takes 2 I in exchange for the surface's halide", "what_changes": "the face or the site", "here": "fluorinated α-Al₂O₃(0001), with 10.2 F per nm²"}, {"series": "On fluorinated α-Al₂O₃(0001), with 10.2 F per nm², one Al atom takes 2 of an anionic ligand in exchange for the surface's halide", "what_changes": "the ligand", "here": "I"}, {"series": "On fluorinated α-Al₂O₃(0001), with 10.2 F per nm², one Al atom takes one I after another", "what_changes": "their number", "here": 2}], "method": {"slab": "The slab was cut from the bulk crystal, with 4 Al–O₃–Al layers, of which the lowest is held. Some of the top layer's O were each exchanged for two F, at places that were sought with the learned potential PET-MAD and ranked in r²SCAN+rVV10. Its back has the same ending, which is held too. For this record DFT relaxed all but the 42 held atoms of the slab's 154 (Al₅₆O₇₀F₂₈), in a periodic cell of 12.58 by 12.58 Å at 120° (1.37 nm²) that is 30 Å high.", "dft": "Plane-wave PAW DFT in our DFT code, with a cutoff of 570 eV (around which the plane waves fade out), the Γ point alone, Gaussian smearing of 0.02 eV and a dipole correction. Each gas is one molecule in a box, at the same cutoff. Structures were converged on r²SCAN+rVV10's own forces, to 0.03 eV/Å unless a doubt says otherwise, by our optimiser, in which a learned potential only chooses the next point. Each energy is then a single point with a search for lower electronic states, magnetic ones included. The values in HSE06-D3(BJ), rev-vdW-DF2, RPBE and ωB97M-V are such single points on r²SCAN+rVV10's structures, and not those methods' own minima or saddles. RPBE has no dispersion term, so can put a state that dispersion binds, as it does a large adsorbed molecule, far too high.", "search": "Each changed surface was searched with the potential PET-MAD-S 1.6, learned from r²SCAN without spin, with D3(BJ) added, in 432 to 672 relaxations from random starts, short hot dynamics, ligands placed anew and hops of anions. Only forms in which every ligand is whole and bonded to the reacting atom, and no other metal atom has moved by over 1.6 Å, were counted. Those counts include a deeper search, from new starts and with more moves of anions, for the starting surface, the surface with 1 I on its Al atom and 1 F fewer, the surface with 2 I on its Al atom and 2 F fewer and the surface without its Al atom and 3 F. The prepared surface stays the start unless DFT puts another form over 0.1 eV lower. A further search began from a form of the state before that DFT had relaxed. The vacancy was also searched without the limit on moves, which found nothing over 0.1 eV below the given form. More starts were then made from these states' forms and their relatives' (with other ligands, or more or fewer, on this slab or a like one), and most were first relaxed and ranked with a second learned potential. Such a start led DFT to the given form of [the starting surface] and [the surface without its Al atom and 3 F]. This record's counts and times leave out that ranking, and the starts that weren't kept. Molecules' shapes and spins were searched with the learned potential OrbMol-v2. DFT relaxed the lowest one or few of each, and its own lowest is given. A lower form may exist."}, "known_errors": ["This sort missed our check against the temperatures at which chlorosilanes and TiCl₄ begin to etch fluoride powders, which tests only an order. Over 17 cases, the energy of an atom's whole removal from one flat face in r²SCAN+rVV10 put 28 of 38 like pairs (74%) in the measured order, where the mark was 75% and chance gives 50%. Those cases rest on seven slabs, and no other ligand or sort of surface was tested.", "A search with twice the effort and another seed led DFT to a form of one of the changed surfaces over 0.1 eV lower in 11 of 46 repeated cases (by up to 1.33 eV). Those repeats were made without any deeper search. On halides, slabs with 1.5 to 2.1 times the atoms changed 12 cases' energies by 0.076 eV on average (2.1% of their mean size), and by at most 0.22. VASP, on the same structures and where it found the same total moments, changed 26 cases' energies by 0.035 eV on average (1.3% of their mean size), and by at most 0.18. A finer k-mesh changed 24 cases' energies by 0.007 eV on average (0.2% of their mean size), and by at most 0.08.", "With two or more ligands on the atom, one search alone can miss a far lower form. ", "Molecules and crystals passed our check of the changes between like cases, against measured or tabulated enthalpies, which include the vibrations that these energies lack. r²SCAN+rVV10's mean errors, with their shares of the enthalpies' mean size, were 0.17 eV (5%) for 19 sublimations of halides, 0.10 eV (9%) for 13 gaseous dimers and adducts, 0.31 eV (33%) for 9 gas reactions that each exchange two to four F for Cl (half of it from InF₃ alone) and 0.33 eV (35%) for 4 reactions that form gaseous acetylacetonates. In the first two groups its values mostly lie above the enthalpies. On r²SCAN+rVV10's structures the four shares were 4, 8, 50 and 52% in HSE06-D3(BJ); 11, 10, 39 and 46% in rev-vdW-DF2; 43, 42, 41 and 53% in RPBE; 4, 5, 35 and 24% in ωB97M-V.", "Energies are electronic ones, extrapolated to no smearing, with no zero-point, thermal or entropy terms and no spin–orbit coupling. They hold for this slab and coverage, and the slab's size wasn't varied for this case.", "These are differences between minima. No barrier was calculated, nor any decomposition of the ligands, and each gas is the one written molecule, though some would condense or form larger ones."], "values": [{"quantity": "energy to take up the last ligand from its acid", "definition": "[the surface with 1 I on its Al atom and 1 F fewer] + HI → [the surface with 2 I on its Al atom and 2 F fewer] + HF", "eV": {"r²SCAN+rVV10": 0.7, "HSE06-D3(BJ)": 0.35, "rev-vdW-DF2": 0.64, "RPBE": 0.74, "ωB97M-V": 0.63}, "agreement": "The 4 methods with dispersion agree on the sign, and span 0.35 eV, or 50% of r²SCAN+rVV10's value. RPBE, without dispersion, has the same sign as r²SCAN+rVV10."}, {"quantity": "energy for the atom to leave with its ligands", "definition": "[the surface with 2 I on its Al atom and 2 F fewer] → [the surface without its Al atom and 3 F] + AlFI₂", "eV": {"r²SCAN+rVV10": 4.18, "HSE06-D3(BJ)": 4.45, "rev-vdW-DF2": 3.76, "RPBE": 2.49, "ωB97M-V": 4.13}, "agreement": "The 4 methods with dispersion agree on the sign, and span 0.69 eV, or 17% of r²SCAN+rVV10's value. RPBE, without dispersion, has the same sign as r²SCAN+rVV10."}, {"quantity": "energy for the atom to leave as its plain halide", "definition": "[the starting surface] → [the surface without its Al atom and 3 F] + AlF₃", "eV": {"r²SCAN+rVV10": 4.46, "HSE06-D3(BJ)": 4.29, "rev-vdW-DF2": 3.89, "RPBE": 2.86, "ωB97M-V": 4.3}, "agreement": "The 4 methods with dispersion agree on the sign, and span 0.57 eV, or 13% of r²SCAN+rVV10's value. RPBE, without dispersion, has the same sign as r²SCAN+rVV10."}, {"quantity": "energy of the whole removal from this site", "definition": "[the starting surface] + 2 HI → [the surface without its Al atom and 3 F] + AlFI₂ + 2 HF", "eV": {"r²SCAN+rVV10": 5.1, "HSE06-D3(BJ)": 4.7, "rev-vdW-DF2": 4.57, "RPBE": 3.41, "ωB97M-V": 4.95}, "agreement": "The 4 methods with dispersion agree on the sign, and span 0.53 eV, or 10% of r²SCAN+rVV10's value. RPBE, without dispersion, has the same sign as r²SCAN+rVV10."}, {"quantity": "dimerisation energy of the product", "definition": "2 AlFI₂ → (AlFI₂)₂", "eV": {"r²SCAN+rVV10": -1.94, "HSE06-D3(BJ)": -1.87, "rev-vdW-DF2": -1.64, "RPBE": -1.23, "ωB97M-V": -1.88}, "agreement": "The 4 methods with dispersion agree on the sign, and span 0.30 eV, or 15% of r²SCAN+rVV10's value. RPBE, without dispersion, has the same sign as r²SCAN+rVV10."}, {"quantity": "energy to take up the last ligand from another reagent", "definition": "[the surface with 1 I on its Al atom and 1 F fewer] + SiI₄ → [the surface with 2 I on its Al atom and 2 F fewer] + SiFI₃", "eV": {"r²SCAN+rVV10": 0.13, "HSE06-D3(BJ)": -0.03, "rev-vdW-DF2": 0.14, "RPBE": 0.26, "ωB97M-V": 0.05}, "agreement": "The 4 methods with dispersion lie on both sides of zero, and span 0.17 eV, or 131% of r²SCAN+rVV10's value. RPBE, without dispersion, has the same sign as r²SCAN+rVV10."}, {"quantity": "energy of the whole removal from this site by that reagent", "definition": "[the starting surface] + 2 SiI₄ → [the surface without its Al atom and 3 F] + AlFI₂ + 2 SiFI₃", "eV": {"r²SCAN+rVV10": 3.95, "HSE06-D3(BJ)": 3.95, "rev-vdW-DF2": 3.57, "RPBE": 2.45, "ωB97M-V": 3.8}, "agreement": "The 4 methods with dispersion agree on the sign, and span 0.38 eV, or 10% of r²SCAN+rVV10's value. RPBE, without dispersion, has the same sign as r²SCAN+rVV10."}], "notes": ["In the search for the surface with 2 I on its Al atom and 2 F fewer, the learned potential met a form 0.17 eV below its own lowest, in which a ligand was no longer bonded to the reacting atom, and which DFT didn't calculate. That form was passed over, so the state may be metastable."], "states": {"about": "All of these are r²SCAN+rVV10's, unless a key names another method. An atom's number is its place in the cell, and a bonded neighbour is any atom within about 1.3 times the sum of the covalent radii. A slab's gap and edges are those of the whole thin slab at its k-points, surface states and underside included, so they aren't the material's own. Where a molecule has no bound empty level, its LUMO is a state of its box. The dipole is the whole cell's, and is positive where its positive end is on top. Numbers differ from state to state. Positions are those of the reacting atom, its ligands and their bonded neighbours, or of the atoms around a vacancy, with the vacuum along +z.", "each": [{"state": "the starting surface", "formula": "Al₅₆O₇₀F₂₈", "other_starts_relaxed_by_dft_lie_higher_by_eV": [0.2, 0.27, 0.4, 0.97], "bonded_neighbours_Å": {"Al144": "F136 1.73, F149 1.85, F150 1.91, O127 1.89, O125 1.92, O121 1.93"}, "bonds_that_tie_it_to_the_surface_Å": {"Al144": [1.73, 1.85, 1.89, 1.91, 1.92, 1.93]}, "bader_charges_e": {"Al144": 2.62}, "gap_eV": {"r²SCAN+rVV10": 5.84, "HSE06-D3(BJ)": 6.89}, "band_edges_from_the_vacuum_eV": {"r²SCAN+rVV10": {"highest_filled": -8.89, "lowest_empty": -3.05}, "HSE06-D3(BJ)": {"highest_filled": -9.8, "lowest_empty": -2.9}}, "dipole_e_Å": 0.89, "positions_Å": "O121 10.51 3.51 14.92; O125 9.64 1.13 14.73; O127 12.09 1.51 14.76; F136 9.49 2.67 16.96; Al144 10.77 1.96 16.04; F149 10.54 0.27 16.77; F150 12.40 2.51 16.88"}, {"state": "the surface with 1 I on its Al atom and 1 F fewer", "formula": "Al₅₆O₇₀IF₂₇", "other_starts_relaxed_by_dft_lie_higher_by_eV": [0.33, 0.47, 0.61, 0.61, 1.05, 1.05], "bonded_neighbours_Å": {"Al144": "F136 1.74, F151 1.91, O127 1.86, O125 1.91, O121 1.93, I154 2.80"}, "bonds_that_tie_it_to_the_surface_Å": {"Al144": [1.74, 1.86, 1.91, 1.91, 1.93]}, "ligands'_bonds_to_metal_atoms_Å": ["I: I154–Al144 2.80, I154–Al145 2.54"], "rise_from_its_starting_place_Å": 0.01, "bader_charges_e": {"Al144": 2.58, "I154": -0.7}, "gap_eV": {"r²SCAN+rVV10": 5.97, "HSE06-D3(BJ)": 6.71}, "dipole_e_Å": 1.17}, {"state": "the surface with 2 I on its Al atom and 2 F fewer", "formula": "Al₅₆O₇₀I₂F₂₆", "other_starts_relaxed_by_dft_lie_higher_by_eV": [0.04, 0.24, 0.3, 0.57, 2.25, 2.25, 2.34, 2.84], "bonded_neighbours_Å": {"Al144": "F136 1.75, O127 1.86, O121 1.89, O125 1.91, I153 2.87, I154 2.90"}, "bonds_that_tie_it_to_the_surface_Å": {"Al144": [1.75, 1.86, 1.89, 1.91]}, "ligands'_bonds_to_metal_atoms_Å": ["I: I153–Al144 2.87, I153–Al145 2.54", "I: I154–Al143 2.53, I154–Al144 2.90"], "rise_from_its_starting_place_Å": 0.03, "bader_charges_e": {"Al144": 2.53, "I153": -0.71, "I154": -0.72, "sum over the ligands": -1.43}, "gap_eV": {"r²SCAN+rVV10": 5.24, "HSE06-D3(BJ)": 5.88}, "band_edges_from_the_vacuum_eV": {"r²SCAN+rVV10": {"highest_filled": -7.95, "lowest_empty": -2.71}, "HSE06-D3(BJ)": {"highest_filled": -8.4, "lowest_empty": -2.53}}, "dipole_e_Å": 1.23, "positions_Å": "O121 10.53 3.50 14.91; O125 9.66 1.11 14.82; O127 12.13 1.46 14.91; F136 9.48 2.76 16.96; Al143 9.83 -0.63 15.32; Al144 10.78 2.03 16.07; Al145 13.77 1.37 15.67; I153 13.02 2.57 17.78; I154 10.29 -0.26 17.77"}, {"state": "HI", "formula": "HI", "bonded_neighbours_Å": {"H1": "I2 1.61"}, "bader_charges_e": {"H1": -0.06, "I2": 0.06}}, {"state": "HF", "formula": "HF", "bonded_neighbours_Å": {"H1": "F2 0.92"}, "bader_charges_e": {"H1": 0.72, "F2": -0.72}}, {"state": "the surface without its Al atom and 3 F", "formula": "Al₅₅O₇₀F₂₅", "other_starts_relaxed_by_dft_lie_higher_by_eV": [0.55, 0.56, 0.66, 0.76, 0.76, 0.93], "bonded_neighbours_Å": {"O125": "Al143 1.69, Al119 1.81, Al106 1.92", "O127": "Al144 1.74, Al113 1.78, Al106 1.87", "O121": "Al141 1.74, Al117 1.78, Al106 1.86", "Al141": "F147 1.64, F134 1.88, O133 1.74, O121 1.74", "Al143": "O125 1.69, O120 1.70, O129 1.71", "F148": "Al144 1.64", "Al119": "O133 1.77, O125 1.81, O88 1.90, O101 1.94, O98 2.00, F136 1.81", "F136": "Al119 1.81, Al110 1.83"}, "gap_eV": {"r²SCAN+rVV10": 5.66, "HSE06-D3(BJ)": 6.65}, "dipole_e_Å": 0.97, "positions_Å": "Al119 8.04 1.61 13.92; O121 10.47 3.60 14.77; O125 9.54 1.13 14.81; O127 12.18 1.55 14.78; F136 6.96 0.37 14.67; Al141 8.96 3.99 15.53; Al143 9.84 -0.53 15.00; F148 13.44 2.67 17.14"}, {"state": "AlFI₂", "formula": "AlI₂F", "bonded_neighbours_Å": {"Al1": "F2 1.64, I4 2.44, I3 2.44"}, "bader_charges_e": {"Al1": 2.34, "F2": -0.88, "I3": -0.73, "I4": -0.73}, "homo_lumo_gap_eV": {"r²SCAN+rVV10": 5.0, "HSE06-D3(BJ)": 5.48}, "positions_Å": "Al1 8.34 8.23 7.78; F2 9.07 8.56 6.36; I3 6.93 6.25 7.93; I4 8.72 9.75 9.65"}, {"state": "AlF₃", "formula": "AlF₃", "bonded_neighbours_Å": {"Al1": "F4 1.63, F3 1.63, F2 1.63"}, "bader_charges_e": {"Al1": 2.6, "F4": -0.87}}, {"state": "(AlFI₂)₂", "formula": "Al₂I₄F₂", "bonded_neighbours_Å": {"Al1": "F6 1.81, F2 1.81, I3 2.45, I4 2.45", "Al5": "F2 1.81, F6 1.81, I8 2.45, I7 2.45"}, "bader_charges_e": {"Al1": 2.4, "Al5": 2.4, "F6": -0.93, "I8": -0.74}}, {"state": "SiI₄", "formula": "SiI₄", "bonded_neighbours_Å": {"Si1": "I5 2.44, I3 2.44, I2 2.44, I4 2.44"}, "bader_charges_e": {"Si1": 2.04, "I5": -0.51}}, {"state": "SiFI₃", "formula": "SiI₃F", "bonded_neighbours_Å": {"Si1": "F2 1.58, I5 2.42, I3 2.42, I4 2.42"}, "bader_charges_e": {"Si1": 2.5, "F2": -0.87, "I5": -0.54}}]}, "run_times": ["r²SCAN+rVV10 relaxation in our DFT code, with the learned potential PET-MAD choosing the steps, 36 runs (150 to 154 atoms): 54 to 509 s each on 16 vCPUs (AMD EPYC, AMD EPYC 9755, Intel Xeon, Intel Xeon 6975P-C).", "r²SCAN+rVV10 single point in our DFT code, with a search for lower electronic states, 35 runs (150 to 154 atoms): 54 to 336 s each on 16 vCPUs (AMD EPYC, AMD EPYC 9755, Intel Xeon, Intel Xeon 6975P-C).", "search for low forms with the learned potential PET-MAD and D3(BJ), 12 runs (150 to 154 atoms): 790 to 7,473 s each on 16 vCPUs (AMD EPYC, Intel Xeon).", "search for low forms with the learned potential PET-MAD and D3(BJ), 2 runs (154 atoms): 2,964 to 3,187 s each on 32 vCPUs (AMD EPYC, Intel Xeon).", "rev-vdW-DF2 single point in our DFT code, with a search for lower electronic states, 5 runs (150 to 154 atoms): 82 to 118 s each on 16 vCPUs (AMD EPYC 9755, Intel Xeon).", "RPBE single point in our DFT code, with a search for lower electronic states, 5 runs (150 to 154 atoms): 62 to 126 s each on 16 vCPUs (AMD EPYC 9755, Intel Xeon).", "HSE06-D3(BJ) single point in our DFT code, with a search for lower electronic states, 5 runs (150 to 154 atoms): 13 to 21 s each on one H100.", "ωB97M-V single point in our DFT code, with a search for lower electronic states, 5 runs (150 to 154 atoms): 31 to 36 s each on one H100.", "search for a molecule's low forms with the learned potential OrbMol-v2, 7 runs (2 to 7 atoms): 9 to 21 s each on 8 vCPUs (AMD EPYC, Intel Xeon).", "r²SCAN+rVV10 relaxation of a molecule in our DFT code, with the learned potential OrbMol-v2 choosing the steps, 7 runs (2 to 8 atoms): 12 to 24 s each on 16 vCPUs (AMD EPYC).", "r²SCAN+rVV10 single point of a molecule in our DFT code, with a search for lower electronic states, 6 runs (2 to 5 atoms): 29 to 56 s each on 8 vCPUs (AMD EPYC).", "rev-vdW-DF2 single point of a molecule in our DFT code, with a search for lower electronic states, 6 runs (2 to 5 atoms): 18 to 45 s each on 8 vCPUs (AMD EPYC, Intel Xeon).", "RPBE single point of a molecule in our DFT code, with a search for lower electronic states, 6 runs (2 to 5 atoms): 9 to 13 s each on 8 vCPUs (AMD EPYC).", "HSE06-D3(BJ) single point of a molecule in our DFT code, with a search for lower electronic states, 4 runs (2 to 4 atoms): 19 to 28 s each on 8 vCPUs (AMD EPYC).", "ωB97M-V single point of a molecule in our DFT code, with a search for lower electronic states, 4 runs (2 to 4 atoms): 63 to 90 s each on 8 vCPUs (AMD EPYC).", "r²SCAN+rVV10 single point of a molecule in our DFT code, with a search for lower electronic states (8 atoms): 26 s on 16 vCPUs (AMD EPYC).", "rev-vdW-DF2 single point of a molecule in our DFT code, with a search for lower electronic states (8 atoms): 25 s on 16 vCPUs (AMD EPYC).", "RPBE single point of a molecule in our DFT code, with a search for lower electronic states (8 atoms): 11 s on 16 vCPUs (AMD EPYC).", "HSE06-D3(BJ) single point of a molecule in our DFT code, with a search for lower electronic states, 3 runs (5 to 8 atoms): 11 to 17 s each on one H200.", "ωB97M-V single point of a molecule in our DFT code, with a search for lower electronic states, 3 runs (5 to 8 atoms): 18 to 24 s each on one H200."]}